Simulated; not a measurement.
{"what": "The least recoil energy that knocks O off a surface, as in sputtering and in the ion step of plasma atomic layer etching", "surface": "hydroxylated monoclinic HfO₂(001), with 7.6 bridging OH per nm²", "kick": "It's given to the O atom, along the outward normal.", "series": "Other records change the material, its ending, the modifier, its coverage, the kicked atoms or the angle.", "method": "Born–Oppenheimer molecular dynamics in plane-wave PAW DFT, with r²SCAN in VASP, a cutoff of 400 eV and no dipole correction. It has Γ alone, Gaussian smearing of 0.08 eV, whose free energy it follows, and the PAW files H, Hf_pv and O.", "search": "The kicked atoms are given one common velocity, and the rest start still, at 0 K. Velocity Verlet moves them on VASP's forces, with no thermostat and a time step that keeps each move under about 0.1 Å. As bonds stretch, the electrons are solved again from spin-polarised starts, and a lower state is taken. A trial near the threshold then goes back to about where that state became the lower. The energy that it still gains is added to the outward motion of the kicked atoms and their ligands. A trial ends once the leading atom has turned back, or has come clear, with whatever it carries, by 2.5 Å more than the covalent radii's sum and at least 4 Å, or by 0.8 Å less once it's over the whole slab and pulled by under 0.2 eV/Å. One that does neither in 1.6 ps or 700 steps, or that nears the slab's next image, counts as not leaving. One that is clear counts as leaving if it has energy to spare. That is its kinetic energy along the normal, less the binding that remains and the numerical drift of the total energy, of which a hot molecule, or one with atoms that weren't kicked, is charged only its rise's share. The binding comes from the slab and the fragment calculated apart, each neutral and as it stands. Kicks are tried until one that takes it off and one that doesn't lie within 6%. That assumes that a stronger kick never does less, which can fail where the atom runs into others or can take them with it. Where that seemed likely, a weaker kick was tried too.", "limits": "This is one site and one direction, and counts only the first flight. What leaves is taken to be neutral, and the electrons stay in their lowest state that was found. Their total spin is free to change, which a real flight may be too quick for, and would then cost more. There are no vibrations, which would spread the threshold, and no spin–orbit coupling, which would lower it for a heavy open-shell atom. It isn't the ion energy at which sputtering begins, since an ion passes on only part of its energy, and that has to be turned outwards.", "check_against_measurements": "Three thresholds in r²SCAN were checked against electron-beam damage. A threshold's largest part is the energy to free an atom, which was checked by 24 elements' cohesive energies, without zero-point or spin–orbit terms. In r²SCAN those are a mean of 0.36 eV (6%) off, and the differences between elements 0.51 eV (25%), of which 94% have the right sign. The three thresholds meet the marks that were set beforehand, and those differences miss theirs, of 20%. Neither check has a surface of this sort, so it's unchecked.", "slab": "Hf₃₂H₁₆O₇₂, over 106 Å². The slab was cut from the bulk crystal, with 4 trilayers, of which the lowest is held. Water was split on it, at places that were sought with the learned potential PET-MAD and ranked in r²SCAN+rVV10. Its back has the same ending, which is held too. Its lattice is r²SCAN+rVV10's, from our DFT code. Its free atoms were relaxed in r²SCAN in VASP, to a largest force of 0.03 eV/Å.", "threshold_in_r²SCAN": {"eV": 11.2, "between_eV": [11.05, 11.66], "found": "where the spare energy vanishes, by interpolation", "the_O_leaves_just_above_it_as": "O", "ratio_to_the_frozen_removal_energy": 1.15}, "the_kicked_atoms": {"about": "In r²SCAN, before the kick. Bonds are judged by distance, up to 1.25 times the covalent radii's sum, but none is counted between a compound's cations, and only one for an H on a non-metal. Bader's charges scatter by about 0.1 e between like atoms.", "kicked_mass_Da": 16.0, "depth_of_the_O_under_the_highest_atom_Å": 0.78, "bonds_to_the_rest_Å": {"O–Hf": [1.96, 2.01]}, "Bader_charges_e": {"the_kicked_O": -1.24, "mean_of_the_atoms_that_hold_it": {"Hf": 2.61}}, "the_slab's_gap_on_these_k_points_eV": 4.88}, "frozen_removal_energy": {"about": "The energy to take the kicked atoms far away with every atom frozen, theirs and the slab's, as single points on the r²SCAN structure. The slab and the free atoms are each neutral, and each the lowest that a few starting spins led to. The other methods start from r²SCAN's electronic states, and only rVV10 has long-range dispersion. Nothing relaxes, so it's more than a desorption energy.", "eV": {"r²SCAN": 9.71, "r²SCAN+rVV10": 9.78, "PBEsol": 10.01, "RPBE": 9.03, "HSE06": 9.36}, "the_methods": "agree that it costs energy", "spread_eV": 0.98, "spread_%_of_r²SCAN's": 10.1, "moments_in_r²SCAN_μB": {"free O": 2, "the slab that is left": 0.0}}, "trials_in_r²SCAN": [{"kick_eV": 11.05, "outcome": "O comes clear, but would fall back", "after_fs": 89, "steps_calculated": 72, "highest_rise_Å": 4.55, "kinetic_energy_along_the_normal_eV": 0.72, "binding_that_remains_eV": 0.82, "spare_eV": -0.2, "gained_by_changes_of_spin_state_eV": 0.05, "drift_of_the_total_energy_%_of_the_kick": 0.9}, {"kick_eV": 11.66, "outcome": "O leaves", "after_fs": 69, "steps_calculated": 61, "highest_rise_Å": 4.3, "kinetic_energy_along_the_normal_eV": 1.43, "binding_that_remains_eV": 0.67, "spare_eV": 0.64, "drift_of_the_total_energy_%_of_the_kick": 1.1}, {"kick_eV": 13.89, "outcome": "O leaves", "after_fs": 54, "steps_calculated": 58, "highest_rise_Å": 4.54, "kinetic_energy_along_the_normal_eV": 3.73, "binding_that_remains_eV": 0.61, "spare_eV": 3.0, "gained_by_changes_of_spin_state_eV": 0.03, "drift_of_the_total_energy_%_of_the_kick": 0.8}], "least_energy_of_a_particle_that_could_give_the_kick": {"about": "By the kinematics of one elastic head-on collision, from the r²SCAN threshold. They hold only for one direct hit from behind the atom, as by an electron that has crossed a thin foil, and aren't thresholds for a plasma's ions.", "an_ion_eV": {"He": 17.5, "Ne": 11.3, "Ar": 13.7, "Kr": 20.8, "Xe": 28.9}, "an_electron_keV": 76.0}, "tests_of_the_method": {"The frozen removal energy in r²SCAN on a shifted 2×2 mesh": {"eV": 9.75, "difference_eV": 0.04, "difference_%": 0.4}}, "structure": {"about": "In Å, with atoms counted from 0.", "cell": [[10.179, 0.0, 0.0], [0.0, 10.368, 0.0], [0.0, 0.0, 25.5]], "symbols": ["H", "H", "H", "H", "O", "O", "O", "O", "H", "H", "H", "H", "O", "O", "O", "O", "O", "O", "O", "O", "Hf", "Hf", "Hf", "Hf", "Hf", "Hf", "Hf", "Hf", "O", "O", "O", "O", "O", "O", "O", "O", "O", "O", "O", "O", "O", "O", "O", "O", "Hf", "Hf", "Hf", "Hf", "Hf", "Hf", "Hf", "Hf", "O", "O", "O", "O", "O", "O", "O", "O", "O", "O", "O", "O", "O", "O", "O", "O", "Hf", "Hf", "Hf", "Hf", "Hf", "Hf", "Hf", "Hf", "O", "O", "O", "O", "O", "O", "O", "O", "O", "O", "O", "O", "O", "O", "O", "O", "Hf", "Hf", "Hf", "Hf", "Hf", "Hf", "Hf", "Hf", "O", "O", "O", "O", "O", "O", "O", "O", "H", "H", "H", "H", "O", "O", "O", "O", "H", "H", "H", "H"], "positions": [[8.379, 7.145, 2.0], [3.289, 7.146, 2.0], [3.292, 1.962, 2.0], [8.381, 1.962, 2.001], [8.919, 6.507, 2.472], [3.829, 6.508, 2.472], [8.92, 1.324, 2.473], [3.831, 1.323, 2.473], [0.564, 5.377, 2.64], [0.565, 0.193, 2.641], [5.654, 0.192, 2.641], [5.653, 5.374, 2.643], [9.429, 9.07, 2.774], [4.34, 9.07, 2.774], [9.429, 3.885, 2.775], [4.339, 3.886, 2.775], [1.187, 5.975, 3.099], [6.277, 0.791, 3.099], [1.188, 0.791, 3.1], [6.276, 5.973, 3.1], [2.993, 4.966, 3.691], [8.083, 4.966, 3.691], [2.994, 10.15, 3.691], [8.083, 10.15, 3.691], [10.158, 7.59, 3.924], [5.069, 7.59, 3.924], [10.158, 2.406, 3.924], [5.069, 2.406, 3.925], [1.733, 8.621, 4.218], [6.823, 8.621, 4.218], [6.823, 3.437, 4.218], [1.733, 3.438, 4.218], [3.592, 6.409, 5.028], [8.681, 6.409, 5.028], [3.591, 1.225, 5.029], [8.681, 1.225, 5.029], [4.026, 9.074, 5.309], [9.116, 3.89, 5.309], [4.026, 3.89, 5.309], [9.116, 9.074, 5.309], [0.815, 6.826, 5.827], [5.904, 6.826, 5.827], [5.904, 1.642, 5.827], [0.815, 1.642, 5.828], [7.548, 7.955, 6.194], [2.459, 7.954, 6.194], [7.548, 2.77, 6.194], [2.459, 2.77, 6.194], [4.701, 5.403, 6.651], [9.79, 5.403, 6.651], [4.7, 0.219, 6.651], [9.79, 0.219, 6.651], [6.382, 4.253, 6.943], [1.293, 9.437, 6.943], [6.382, 9.437, 6.943], [1.293, 4.253, 6.943], [8.223, 6.512, 7.585], [3.134, 6.512, 7.585], [8.224, 1.328, 7.585], [3.134, 1.328, 7.585], [3.617, 9.024, 7.871], [8.707, 9.024, 7.871], [8.707, 3.84, 7.871], [3.617, 3.84, 7.871], [0.367, 6.095, 8.516], [5.456, 0.91, 8.517], [5.456, 6.094, 8.517], [0.367, 0.91, 8.517], [2.053, 10.131, 8.806], [2.053, 4.946, 8.806], [7.142, 10.131, 8.806], [7.142, 4.946, 8.806], [9.38, 7.584, 9.263], [4.291, 7.584, 9.263], [9.38, 2.4, 9.263], [4.291, 2.4, 9.263], [0.856, 8.698, 9.617], [5.945, 8.698, 9.617], [5.945, 3.514, 9.617], [0.856, 3.514, 9.617], [2.722, 6.46, 10.153], [7.811, 6.46, 10.153], [2.722, 1.275, 10.153], [7.811, 1.275, 10.153], [8.258, 9.127, 10.425], [3.169, 9.127, 10.425], [8.258, 3.943, 10.425], [3.169, 3.943, 10.425], [10.099, 6.933, 11.251], [5.009, 6.933, 11.251], [10.099, 1.749, 11.251], [5.009, 1.749, 11.251], [6.767, 7.945, 11.524], [1.678, 7.945, 11.524], [6.767, 2.761, 11.524], [1.678, 2.761, 11.524], [8.839, 0.214, 11.77], [3.749, 0.214, 11.77], [3.749, 5.398, 11.77], [8.839, 5.398, 11.77], [5.569, 4.395, 12.318], [0.479, 9.579, 12.319], [5.569, 9.579, 12.318], [0.479, 4.395, 12.318], [7.502, 6.488, 12.692], [2.413, 6.488, 12.692], [2.413, 1.304, 12.692], [7.502, 1.303, 12.692], [6.196, 4.999, 12.774], [6.195, 10.182, 12.775], [1.105, 10.181, 12.776], [1.106, 4.998, 12.775], [8.004, 9.042, 12.964], [2.915, 9.042, 12.964], [2.915, 3.858, 12.964], [8.004, 3.857, 12.964], [3.428, 8.402, 13.47], [8.517, 8.402, 13.469], [8.518, 3.218, 13.469], [3.428, 3.218, 13.47]], "held_atoms": [0, 1, 2, 3, 4, 5, 6, 7, 8, 9, 10, 11, 12, 13, 14, 15, 16, 17, 18, 19, 20, 21, 22, 23, 24, 25, 26, 27, 28, 29, 30, 31, 32, 33, 34, 35], "kicked_atoms": [104], "direction_of_the_kick": [0, 0, 1], "moves_of_over_0.2_Å_by_the_end_of_the_trial_at_11.66_eV": {"O 104": [0.51, 0.18, 4.29], "H 108": [0.01, 0.02, -0.39], "O 112": [0.06, -0.35, 0.01], "H 116": [-0.12, 0.12, 0.18], "H 117": [-0.34, -0.39, 0.2], "H 118": [-0.84, 0.68, 0.53], "H 119": [-0.11, 0.11, 0.17]}}, "run_times": ["r²SCAN relaxation in VASP (120 atoms): 530 s on 32 vCPUs (AMD EPYC).", "single point in VASP (r²SCAN), 7 runs (119 to 120 atoms): 121 to 895 s each on 32 vCPUs (AMD EPYC, Intel Xeon).", "single points of a free atom or molecule in VASP, in several spin states (r²SCAN) (1 atoms): 37 s on 16 vCPUs (AMD EPYC).", "a leg of a r²SCAN trajectory in VASP, 8 runs (120 atoms): 3,022 to 5,323 s each on 32 vCPUs (AMD EPYC, Intel Xeon).", "single points in VASP (r²SCAN, r²SCAN+rVV10, PBEsol, RPBE), 2 runs (119 to 120 atoms): 151 to 728 s each on 32 vCPUs (Intel Xeon).", "single points of a free atom or molecule in VASP, in several spin states (r²SCAN, r²SCAN+rVV10, PBEsol, RPBE) (1 atoms): 45 s on 16 vCPUs (AMD EPYC).", "r²SCAN single point in VASP, with Bader's charges by critic2 (120 atoms): 153 s on 32 vCPUs (AMD EPYC).", "single points in VASP (r²SCAN, HSE06), 2 runs (119 to 120 atoms): 765 to 839 s each on 32 vCPUs (AMD EPYC).", "single points of a free atom or molecule in VASP, in several spin states (r²SCAN, HSE06) (1 atoms): 55 s on 16 vCPUs (AMD EPYC)."]}